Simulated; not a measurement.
{"formula": "Lu6IrO12", "space_group": "R-3", "property": "electric field gradients and quadrupole couplings", "method": {"name": "r²SCAN", "program": "dft", "known_error": "These runs use the DFT code's usual PAW data, as the ground state did."}, "notes": ["The gradients are for atoms at rest. Vzz is the tensor's principal value of largest size. A coupling is the size of eQVzz/h, for the isotope's tabulated quadrupole moment Q (Stone, IAEA, INDC(NDS)-0833, 2021). A site's number counts its element's sites in the structure's order.", "Spin–orbit coupling is left out, which can move the gradients at and beside Lu and Ir. In our tests it moved some heavy elements' by next to nothing, and Bi's in Bi₂Se₃ by over half.", "The gradients are those of the magnetic state, whose order, uneven filling of the orbitals or slight distortion can give a site a gradient or an asymmetry that the structure's symmetry forbids. Where it makes a site's atoms differ, the largest is given. An NQR line leaves out the hyperfine field of that order, which would split it.", "The gradient at Ir depends on how its open d shell is filled, which spin–orbit coupling, left out here, can change. In our tests on four salts of Fe with nearly degenerate d orbitals, the splittings were mostly 1.6 to 3 times too large.", "The remaining notes are on the crystal's structure and ground state.", "With spin–orbit coupling a gap in r²SCAN is usually too narrow, so it needn't be nearer the real one than the gap without.", "The magnetic orders were compared without spin–orbit coupling, which is strong on Ir, and can change which is lowest.", "r²SCAN can choose the wrong magnetic order, or give one to a crystal that really has none."], "caution": "Some of these results are doubtful; see the notes after them.", "values": {"sites": {"Lu": {"Vzz_1e21_V_per_m2": -30.2, "asymmetry": 0.3, "isotope": "175Lu", "quadrupole_coupling_size_MHz": 2550, "highest_NQR_line_MHz": 541}, "Ir": {"Vzz_1e21_V_per_m2": 8.3, "asymmetry": 0.01, "Vzz_axis": "along c", "isotope": "191Ir", "quadrupole_coupling_size_MHz": 164, "highest_NQR_line_MHz": 81.9}, "O1": {"Vzz_1e21_V_per_m2": 2.53, "asymmetry": 0.9, "isotope": "17O", "quadrupole_coupling_size_MHz": 1.57, "highest_NQR_line_MHz": 0.422}, "O2": {"Vzz_1e21_V_per_m2": 7.3, "asymmetry": 0.16, "isotope": "17O", "quadrupole_coupling_size_MHz": 4.52, "highest_NQR_line_MHz": 1.35}}}, "structure": {"cell": {"a": 9.591, "c": 9.106}, "sites": [["Lu", "18f", 0.0408, 0.2541, 0.6432], ["Ir", "3a", 0, 0, 0], ["O", "18f", 0.0311, 0.2216, 0.3989], ["O", "18f", 0.0381, 0.1879, 0.8872]], "relaxed_in": "r²SCAN", "starting_structure": "a guess, made by putting other elements into another crystal's structure, and relaxing or resizing it with learned potentials"}, "ground_state": {"method": "r²SCAN", "program": "dft", "energy_above_hull_meV_per_atom": 0, "magnetic_order": "antiferromagnetic"}, "notes_on_the_results": {"notes": ["By Löwdin's projections in the DFT code, Ir's d orbitals hold 6.51 electrons, and dxy + dx²−y² − (dxz + dyz)/2 − dz² is −0.08, with z along the axis of Vzz. These counts move charge from anions to cations, so they compare only between sites with like neighbours, and to about 0.03 electron. A positive imbalance makes Vzz more positive, but uneven p orbitals, which aren't counted, often outweigh it.", "The gradient at Ir is less sure than the known error says.", "Where the asymmetry is near 1, Vzz's sign and axis say little.", "The remaining notes are on the crystal's structure and ground state.", "The ground state's band edges weren't searched for again with spin–orbit coupling, so its gap with that may be too wide.", "Without a U, the gap in r²SCAN of a compound with moments on an open d shell can be several times too narrow."]}, "run_times": {"this_property": ["r²SCAN single point with electric field gradients (38 atoms, 80 k-points, spin-polarised): 4.2 min on 16 vCPUs (Intel Xeon).", "r²SCAN single point (38 atoms, 80 k-points, spin-polarised): 2.1 min on 16 vCPUs (AMD EPYC).", "Together these used 1.7 vCPU-hours."]}}